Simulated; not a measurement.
{"formula": "PtOF2", "space_group": "Pca2_1", "property": "dielectric response", "method": {"name": "r²SCAN perturbation theory for the field, and r²SCAN+rVV10 finite displacements for the vibrations, at 0 K", "program": "dft", "known_error": "In our tests against measurements, in r²SCAN, electronic permittivities over 5, in transition metals' compounds, were typically 16% too high (12 crystals), and static ones under 20 in those compounds were 13% off (10, mostly measured at room temperature)."}, "notes": ["In our tests on crystals that have gaps under 1.5 eV and no Pb or Bi, the electronic permittivity was up to 40% off.", "The indices and the reflectance, at normal incidence, hold well below the gap and above the vibrations, and the polarisability is by Clausius and Mossotti's relation. A single permittivity is a mean over directions, and the single index and the reflectance follow from the mean electronic permittivity. The principal indices are listed lowest first, and the birefringence is their spread.", "Tensors have x along a and y in the plane of a and b, and a Born tensor is that of the atom at its site's listed position, with a row for each direction of the field. An element's sites are numbered in the structure's order.", "The listed frequencies are harmonic, at Γ and transverse, with each degenerate set given once. Stability away from Γ wasn't calculated.", "The static permittivity is for a cell that keeps its shape, so it leaves out any part from a piezoelectric strain.", "The values leave out spin–orbit coupling.", "The remaining notes are on the crystal's structure and ground state.", "With spin–orbit coupling a gap in r²SCAN+rVV10 is usually too narrow, so it needn't be nearer the real one than the gap without."], "caution": "Some of these results are doubtful; see the notes after them.", "structure": {"cell": {"a": 4.895, "b": 7.478, "c": 4.938}, "sites": [["Pt", "4a", 0.007, 0.1625, 0], ["O", "4a", 0.1461, 0.0721, 0.3508], ["F", "4a", 0.1541, 0.3816, 0.1218], ["F", "4a", 0.1644, 0.7339, 0.1675]], "relaxed_in": "r²SCAN+rVV10", "starting_structure": "a calculated one from the Open Quantum Materials Database"}, "values": {"static_permittivity": 7.01, "electronic_permittivity": 5.63, "ionic_permittivity": 1.38, "refractive_index": 2.37, "principal_refractive_indices": [1.98, 2.537, 2.557], "birefringence": 0.577, "reflectance_below_the_gap": 0.166, "electronic_polarisability_Å3_per_formula_unit": 6.55, "static_permittivity_tensor": [[8.62, 0, 0], [0, 4.42, 0], [0, 0, 8.01]], "electronic_permittivity_tensor": [[6.54, 0, 0], [0, 3.92, 0], [0, 0, 6.44]], "born_charges_e": [{"site": "Pt", "mean": 2.59, "tensor": [[3.03, -0.79, 0.86], [-0.28, 1.91, 0.38], [0.21, 0.51, 2.82]]}, {"site": "O", "mean": -0.69, "tensor": [[-0.77, 0.01, -0.12], [-0.16, -0.57, 0.18], [-0.05, 0.32, -0.72]]}, {"site": "F1", "mean": -0.67, "tensor": [[-0.54, -0.39, -0.23], [-0.19, -1.08, -0.2], [-0.23, -0.3, -0.38]]}, {"site": "F2", "mean": -1.23, "tensor": [[-1.73, -0.04, 1.49], [-0.02, -0.25, -0.07], [1.41, -0.08, -1.72]]}], "infrared_active_frequencies_cm-1": [97, 152, 163, 169, 170, 170, 203, 205, 206, 220, 233, 238, 241, 253, 272, 283, 284, 314, 428, 429, 429, 507, 511, 514, 644, 647, 651, 671, 672, 676, 701, 702, 715], "permittivity_that_each_adds": [0.02, 0.0, 0.0, 0.0, 0.01, 0.01, 0.1, 0.0, 0.02, 0.05, 0.03, 0.06, 0.01, 0.03, 0.03, 0.01, 0.0, 0.01, 0.0, 0.02, 0.05, 0.0, 0.36, 0.37, 0.02, 0.04, 0.03, 0.01, 0.0, 0.03, 0.02, 0.03, 0.01], "other_optical_frequencies_cm-1": [106, 161, 204, 227, 244, 269, 313, 429, 514, 639, 675, 706], "highest_polar_longitudinal_frequency_cm-1": 717}, "ground_state": {"method": "r²SCAN+rVV10", "program": "dft", "energy_above_hull_meV_per_atom": 40, "magnetic_order": "none"}, "notes_on_the_results": {"notes": ["Light that passes straight through the layers has indices of 2.537 and 2.557, which differ by 0.020. The least direct gap is only 1.06 eV in r²SCAN+rVV10, whose gaps are usually too narrow, so the electronic permittivity and the figures that grow with it may be too large. In our tests r²SCAN's ε∞ was 7% above measurement in GaAs, but 29% in Cu₂O, whose band edge has d states.", "For a field straight across the layers the static permittivity is 4.42. Of the 1.38 that the ions add to the mean permittivity, 0.37 comes from the vibration at 514 cm⁻¹ (kinetic energy 96% F) and 0.36 from that at 511 cm⁻¹ (93% F). The polar vibrations' mean frequency, weighted by what each adds and taken over inverse squares, is 362 cm⁻¹. That leaves out those under 203 cm⁻¹, which together add only 0.04.", "The lowest optical vibration's kinetic energy is 59% Pt and 35% F, and the highest one's 96% O.", "The stiffness against its softest strain is too small, or too uncertain, to tell whether the structure is mechanically stable.", "The remaining notes are on the crystal's structure and ground state.", "In our tests on compounds of Rh, Ir, Pd, Pt or Au with oxygen or a halogen, so narrow a gap in r²SCAN+rVV10 was typically 45 to 65% narrower than HSE06's, which may itself be too wide."]}, "run_times": {"this_property": ["r²SCAN+rVV10 finite-difference Γ-point phonons with their ground state (16 atoms, 150 k-points): 4.1 min on 16 vCPUs (Intel Xeon).", "r²SCAN DFPT permittivity and Born charges with their ground state (16 atoms, 150 k-points, further k-points of its own for the field's response): 37 s on 16 vCPUs (Intel Xeon).", "Together these used 76 vCPU-minutes."]}}